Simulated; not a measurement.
{"formula": "ZrI2", "space_group": "P2_1/m", "property": "point defect", "of": {"defect": "I vacancy", "site": ["I", "2e", 0.1032, 0.25, 0.1092]}, "method": {"name": "DD-RSH-CAM supercell at one k-point, with the atoms held where r²SCAN+rVV10 left them after a search in PBEsol, and corrected for its size", "program": "VASP 6.6.1, with our DFT code for the band gap and the permittivities, and pydefect 0.10.1 for the correction", "known_error": "Seven anion vacancies' levels were 0.2 eV from measured ones on average."}, "notes": ["VASP then ran DD-RSH-CAM on three of the defect's structures and on the perfect cell, with the atoms held. Those are the states that were stable in r²SCAN or might become so, and the hybrid hasn't tested any other charge. The valence-band top is the perfect cell's highest level, moved by r²SCAN's step from its k-point to the true top, and the gap of 0.6 eV is DD-RSH-CAM's by our DFT code. These values leave out spin–orbit coupling, which hardly changes the ground state's gap. DD-RSH-CAM's share of exact exchange falls from 100% at short range to 7% at long range, which is the inverse of the crystal's electronic permittivity, and is half way between at 0.4 Å. Where a band edge is made of d levels whose shell isn't full, DD-RSH-CAM's gap can be far too wide: by 1 to 3 eV in the monoxides from MnO to NiO (Liu et al., 2020, J. Phys.: Condens. Matter 32, 015502). In our tests it is 0.7 eV too wide in TiO₂, whose shell is empty, and in LiCoO₂, whose cobalt has no moment, it is 6.5 eV where HSE06 gives 4.2."], "caution": "Some of these results are doubtful; see the notes after them.", "structure": {"cell": {"a": 6.863, "b": 3.75, "c": 15.07, "beta": 95.69}, "sites": [["Zr", "2e", 0.1866, 0.25, 0.497], ["Zr", "2e", 0.6877, 0.25, 0.0034], ["I", "2e", 0.1032, 0.25, 0.1092], ["I", "2e", 0.3877, 0.25, 0.8533], ["I", "2e", 0.5547, 0.25, 0.3908], ["I", "2e", 0.9494, 0.25, 0.6466]], "relaxed_in": "r²SCAN+rVV10", "starting_structure": "a measured one from the Crystallography Open Database"}, "values": {"host_band_gap_eV": 0.59, "stable_charges": [1, 0], "transition_levels": [{"charges": "+1/0", "above_valence_band_eV": 0.08, "below_conduction_band_eV": 0.51}]}, "ground_state": {"method": "r²SCAN+rVV10", "program": "our DFT code", "energy_above_hull_meV_per_atom": 0, "magnetic_order": "none"}, "notes_on_the_results": {"notes": ["Those differ slightly, which adds to the error of any difference between the runs, and can by itself fail a check.", "Charges from +3 to −1 were calculated, in a supercell of 48 atoms whose images lie 10.2 Å apart. There, at one mean-value k-point, away from Γ, VASP relaxed twelve defect structures with PBEsol, and then, with r²SCAN+rVV10, the best at each charge that the defect held. A relaxation stops, often at its first step in the second functional, once it is predicted to gain under 4 meV more in the first or 8 meV in the second, and that gain is counted. One that runs out of steps may have up to 50 meV left. The size correction (after Kumagai and Oba) uses a static permittivity taken as 5 to 25 by axis. In our DFT code's perturbation theory with r²SCAN a polar vibration is too near zero in frequency to fix the permittivity, and that vibration is taken as real and very soft. That functional gives this crystal a direct gap of only 0.40 eV, so the permittivity is a rough one, from a coarse k-mesh that avoids the points of high symmetry. Of three sites it is on the one that is lowest at a charge of +1, by 0.29 and 0.29 eV in PBEsol. Its other charges were started only there, and on another site its levels may differ. Of the four sites that I has, only three were calculated.", "As the Fermi level rises through the gap, the defect's charge goes from +1 to 0. (+1/0) lies 0.08 eV above the valence-band top and 0.51 eV below the conduction-band bottom. No negative state was found to be stable in the gap (though the crossing (0/−1) lies only 0.33 eV inside the conduction band).", "Counting from the valence-band top, the study from r²SCAN+rVV10's energies, in HSE06's gap of 0.7 eV, has (+1/0) at 0.06 eV. That puts (+1/0) 0.59 eV below HSE06's conduction-band bottom.", "At a charge of +1, its 3 nearest Zr (at first 2.99 to 3.13 Å away) move about 0.1 Å outwards. At a charge of 0, with one unpaired electron and 57% of the atoms' spin on three Zr, its 3 nearest Zr (at first 2.99 to 3.13 Å away) move by under 0.05 Å on average.", "The level (+1/0) lies so near the valence-band top that the charge +1 may not be stable.", "The remaining notes are on the crystal's structure and ground state.", "In r²SCAN+rVV10, a gap as narrow as this crystal's is often half the real one, or less."]}, "run_times": {"this_property": ["Our DFT code, r²SCAN DFPT permittivity and Born charges with their ground state (12 atoms, 100 k-points, further k-points of its own for the field's response): 2.9 min on 16 vCPUs (AMD EPYC).", "Our DFT code, RPA@r²SCAN dielectric matrix at one q-point with its ground state (12 atoms, 4 k-points, 1,610 empty bands, 150 eV screening cutoff): 84 s on 16 vCPUs (AMD EPYC).", "Our DFT code, DD-RSH-CAM single point (12 atoms, 40 k-points): 2.1 min on 32 vCPUs (AMD EPYC).", "Our DFT code, DD-RSH-CAM's screened stand-in single point with band energies, 3 runs (12 atoms, 40 k-points): from 3.7 min (bands at 6 k-points) to 4.4 min (bands at 9 k-points) on 32 vCPUs (AMD EPYC), summing to 12 min.", "Our DFT code, r²SCAN single point, 2 runs (12 atoms): 16 s (24 k-points) and 30 s (100 k-points) on 4 vCPUs (AMD EPYC).", "Our DFT code, r²SCAN single point with band energies (12 atoms, 60 k-points, bands at 126 k-points): 21 s on 16 vCPUs (AMD EPYC).", "Our DFT code, r²SCAN single point with band energies, 2 runs (12 atoms, 60 k-points): 29 s (bands at 24 k-points) and 29 s (bands at 15 k-points) on 4 vCPUs (AMD EPYC).", "Our DFT code, HSE06 single point with band energies, 3 runs (12 atoms, 40 k-points): from 3.2 min (bands at 9 k-points) to 3.4 min (bands at 8 k-points) on 32 vCPUs (AMD EPYC), summing to 9.8 min.", "Our DFT code, r²SCAN single point with band energies (12 atoms, 70 k-points, bands at 4 k-points): 17 s on 4 vCPUs (AMD EPYC).", "Our DFT code, r²SCAN DFPT permittivity and Born charges with their ground state (12 atoms, 24 k-points): 4.2 min on 16 vCPUs (AMD EPYC).", "Our DFT code, r²SCAN DFPT Γ-point phonons with their ground state (12 atoms, 24 k-points): 13 min on 16 vCPUs (AMD EPYC).", "pydefect, finite-size charge corrections, 14 runs: 2 to 4 s each on 4 vCPUs, summing to 41 s.", "Its runs, timed or not, include those on the perfect crystal, and the semilocal search for the defect's structures."]}}